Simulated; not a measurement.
{"formula": "Sr6PtSb2", "space_group": "P-62m", "property": "magnetic ground state among collinear orders", "method": {"name": "r²SCAN+rVV10", "program": "dft", "known_error": "On metals with no moment on V to Ni or in an f shell in our tests, it told rightly whether a magnet has a net moment or is an antiferromagnet in 4 of 7, gave moments to 7 of 18 that have no magnetic order, and made weak magnets' moments several times too large. Its competing phases and elements may have used any of our builds. Put on one zero, their energies agreed within 0.13 meV per atom in nine of ten, but about one magnetic run in fifty ended in another state."}, "notes": ["The moments are spins alone, and a site's is that within a sphere whose radius is about 0.4 of its atom's shortest bond.", "A label such as Sr1 counts that element's sites, in the structure's order.", "The values with spin–orbit coupling rest on a further run, with no atom moved and the spins started along c. All the others leave it out."], "caution": "Some of these results are doubtful; see the notes after them.", "values": {"magnetic_order": "ferromagnetic", "kind_of_order_is_decided_in_this_method": false, "net_moment_μB_per_formula_unit": 0.82, "magnetisation_T": 0.03, "site_moments_μB": {"Sr1": 0.05}, "spin_polarisation_at_fermi_level_percent": -50, "with_spin_orbit": {"net_spin_moment_μB_per_formula_unit": 0.77}, "without_it_on_the_same_k_points": {"net_spin_moment_μB_per_formula_unit": 0.95}, "list_of_orders": [{"order": "parallel spins", "energy_meV_per_magnetic_atom": 0}, {"order": "no moments", "energy_meV_per_magnetic_atom": 11.5}]}, "structure": {"cell": {"a": 8.717, "c": 4.755}, "sites": [["Sr", "3f", 0.408, 0, 0], ["Sr", "3g", 0.7552, 0, 0.5], ["Pt", "1a", 0, 0, 0], ["Sb", "2d", "1/3", "2/3", 0.5]], "relaxed_in": "r²SCAN+rVV10", "starting_structure": "a calculated one from the Alexandria database"}, "ground_state": {"method": "r²SCAN+rVV10", "program": "dft", "energy_above_hull_meV_per_atom": 80}, "notes_on_the_results": {"notes": ["By their coarse meshes of k-points, the list's energies can be several meV off.", "The polarisation is averaged over about 0.1 eV, and is negative since it favours the minority spin.", "The magnetic order is undecided, since a rougher run with opposed spins, which are slight within the atomic spheres, ended near or below parallel spins and wasn't followed up. The values are for the lowest of the other states. DFT often gives a metal weak moments that the real one lacks, so this one's may not be real.", "No state is clearly lower than this one, of those found from seven collinear starts. The list's distances and energies, per magnetic atom, are from rougher runs with fewer k-points, on the structure relaxed from parallel spins. With the full k-points, and relaxed only where that promised a gain, the best other state lies 11.2 meV per magnetic atom higher. Most of the moment lies outside the spheres of the atoms that count as magnetic, so these energies aren't couplings between those atoms' spins. One rougher run, whose opposed spins are slight within the atomic spheres, ended 1.4 meV per magnetic atom above parallel spins, and isn't counted among the other states. So parallel spins may lead by less or not at all. The atoms that count as magnetic here are half of the Sr."]}}